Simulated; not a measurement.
{"formula": "Sc2PdPt", "space_group": "P4/mmm", "property": "relaxed structure and formation energy", "method": {"name": "r²SCAN", "program": "our DFT code", "known_error": "On alloys and other crystals with few anions or none in our tests, it missed measured formation enthalpies by 0.05 eV per atom and volumes by 1.5% on average. Its competing phases and elements may have used any of our builds. Put on one zero, their energies agreed within 0.13 meV per atom in nine of ten, but about one magnetic run in fifty ended in another state."}, "notes": ["A learned potential took the relaxation's first steps, and DFT finished it. No distortion of lower symmetry was looked for, except any that an order of spins or orbitals brings, so the crystal may be unstable against one.", "The values with spin–orbit coupling rest on a further run, with no atom moved. All the others leave it out. In our tests on six compounds, our DFT code and VASP differed by 0.01 eV per atom on average in the coupling's effect on the formation energy.", "The hull is built from a list of measured and predicted phases of these elements, in the same method. Most of those were relaxed by a learned potential and then loosely by DFT, which in a few left the potential's cell as it was.", "In our tests the cohesive energies of 22 transition metals missed by 0.4 eV per atom on average, and a compound carries its elements' errors in proportion.", "The states at the Fermi level are averaged over about 0.1 eV.", "The formation energy is relative to hcp Sc (ferromagnetic in r²SCAN, unlike the real metal; the moments lower that metal by about 40 meV per Sc atom), fcc Pd (ferromagnetic in r²SCAN, unlike the real metal; the moments lower that metal by about 10 meV per Pd atom) and fcc Pt."], "values": {"formation_energy_eV_per_atom": -1.125, "energy_above_hull_meV_per_atom": 9, "cohesive_energy_eV_per_atom": 5.58, "band_gap_eV": 0.0, "states_at_fermi_level_per_eV_per_atom": 0.57, "unenhanced_sommerfeld_coefficient_mJ_per_K2_per_mol_of_atoms": 1.35, "density_g_per_cm3": 9.15, "volume_Å3_per_atom": 17.75, "magnetic_order": "none", "formation_energy_with_spin_orbit_eV_per_atom": -1.113, "band_gap_with_spin_orbit_eV": 0.0, "states_at_fermi_level_with_spin_orbit_per_eV_per_atom": 0.56, "dimensions_of_bonding": 3, "is_polar": false, "nearest_neighbours_Å": {"Sc–Pd": 2.85, "Sc–Pt": 2.85}, "neighbours": {"Sc": "4 Pd at 2.85 Å, 4 Pt at 2.85 Å and 6 Sc (4 at 3.27 and 2 at 3.31 Å)", "Pd": "8 Sc at 2.85 Å, 4 Pt at 3.27 Å and 2 Pd at 3.31 Å", "Pt": "8 Sc at 2.85 Å, 4 Pd at 3.27 Å and 2 Pt at 3.31 Å"}, "lowest_mixture_of_other_formulas": [{"formula": "Sc3Pd2Pt", "space_group": "P-3m1", "share_of_atoms": 0.5, "formation_energy_eV_per_atom": -1.06, "structure_is_from": "Alexandria"}, {"formula": "Sc3PdPt2", "space_group": "P-3m1", "share_of_atoms": 0.5, "formation_energy_eV_per_atom": -1.194, "structure_is_from": "Alexandria"}], "energy_above_that_mixture_meV_per_atom": 2}, "structure": {"cell": {"a": 4.629, "c": 3.315}, "sites": [["Sc", "2e", 0, 0.5, 0.5], ["Pd", "1a", 0, 0, 0], ["Pt", "1c", 0.5, 0.5, 0]], "relaxed_in": "r²SCAN", "before_relaxation": {"source": "a calculated one from the Open Quantum Materials Database", "space_group": "P4/mmm", "cell": {"a": 4.656, "c": 3.326}, "sites": [["Sc", "2e", 0, 0.5, 0.5], ["Pd", "1a", 0, 0, 0], ["Pt", "1c", 0.5, 0.5, 0]]}}, "notes_on_the_results": {"notes": ["The crystal lies 9 meV per atom above another structure of this formula, one from the Materials Project in space group Fm-3m. That structure has a formation energy of −1.134 eV per atom and 17.7 Å³ per atom, and is listed with 4 atoms in its primitive cell. On its own mesh of k-points, that structure's gap is zero in r²SCAN.", "No lower state came from starting with parallel or opposed spins."]}, "run_times": {"relaxation_and_ground_state": ["The learned potential PET-MAD, first guess at the structure, which DFT may not use (4 atoms): 16 s on 4 vCPUs (AMD EPYC).", "Our DFT code, r²SCAN single point, 10 runs: from 8 s (4 atoms, 432 k-points, light settings) to 25 s (8 atoms, 216 k-points, spin-polarised, light settings) on 4 vCPUs (Intel Xeon), summing to 2.4 min.", "Our DFT code, r²SCAN relaxation (4 atoms, 504 k-points, 4 steps): 12 s on 4 vCPUs (Intel Xeon).", "Our DFT code, r²SCAN relaxation (4 atoms, 2,744 k-points, 6 steps): 12 s on 16 vCPUs (Intel Xeon).", "Our DFT code, r²SCAN single point with band energies (4 atoms, 588 k-points, bands at 282 k-points): 15 s on 4 vCPUs (Intel Xeon).", "Our DFT code, r²SCAN single point with density of states (4 atoms, 2,000 k-points): 23 s on 4 vCPUs (Intel Xeon).", "Our DFT code, r²SCAN+SOC single point with density of states (4 atoms, 2,000 k-points): 21 s on 16 vCPUs (Intel Xeon).", "Together these used 23 vCPU-minutes."]}}